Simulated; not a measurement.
{"formula": "RuSbTe", "space_group": "P2_1/c", "property": "self-trapping of a carrier as a small polaron", "of": {"carrier": "hole"}, "method": {"name": "r²SCAN supercell at one k-point, searched from several distortions in PBEsol, with the carrier's self-interaction avoided by taking its energy from an orbital of the distorted, neutral cell and its forces from a run with a twentieth of it", "program": "VASP 6.6.1, with our DFT code for the permittivities", "known_error": "In 34 cases in oxides and halides, of which only three were free holes, it agreed with measurement on whether a carrier traps itself."}, "notes": ["A starting distortion around a single atom was calculated for Ru, Sb and Te. Much of the valence-band top lies on Ru.", "The values leave out spin–orbit coupling."], "caution": "The crystal's structure or ground state is in some doubt; see the notes after the results.", "structure": {"cell": {"a": 6.648, "b": 6.565, "c": 6.712, "beta": 113.97}, "sites": [["Ru", "4e", 0.2233, 0.0003, 0.2062], ["Sb", "4e", 0.3591, 0.1396, 0.618], ["Te", "4e", 0.1538, 0.635, 0.3201]], "relaxed_in": "r²SCAN", "starting_structure": "a calculated one from the Materials Project"}, "values": {"trapping_energy_eV": 0.0}, "ground_state": {"method": "r²SCAN", "program": "our DFT code", "energy_above_hull_meV_per_atom": 18, "magnetic_order": "none"}, "notes_on_the_results": {"notes": ["The supercell has 48 atoms, and its images lie 9.8 Å apart. In that cell, at one mean-value k-point, away from Γ, VASP relaxed six starting distortions with PBEsol, in which none bound the hole, and then the likeliest of them with r²SCAN. In r²SCAN, at that k-point, the undistorted cell's highest filled orbital is 81% on Ru, 12% on Sb and 7% on Te, counting only what lies within spheres about the atoms.", "No self-trapped hole was found. From the likeliest starting structure it spread too far to count as localised in both functionals, even when the forces that it exerts on the atoms were artificially increased. So the trapping energy is given as 0. A large polaron, wider than the cell, isn't ruled out.", "The remaining notes are on the crystal's structure and ground state.", "The crystal lies 18 meV per atom above another structure of this formula, one from our own calculations in space group P2_1/c too but with its atoms arranged differently.", "Without spin–orbit coupling, a narrow gap in r²SCAN of a compound of Sb, Te, Hg or Tl can be too wide as well as too narrow."]}, "run_times": {"this_property": ["Our DFT code, r²SCAN single point (12 atoms, 32 k-points): 10 s on 4 vCPUs (AMD EPYC).", "Our DFT code, r²SCAN DFPT Γ-point phonons, permittivity and Born charges with their ground state (12 atoms, 96 k-points, further k-points of its own for the field's response): 2.8 min on 16 vCPUs (AMD EPYC)."]}}